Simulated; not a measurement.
{"series": "addition to dangling bonds, as the site changes (reaction: GeCl₂(g) → GeCl₂*; crystal: Si; face: (001)-2×1 with rebonded SB steps; cover of the other sites: none)", "what_changes": "the site", "about": "These values are gathered from the members' own records, and the series may have further members that aren't given here. A pair of members is compared in the methods that have both. The methods disagree on it if two put it in opposite orders, each by more than any stated margin, and it's otherwise too close to tell if one is within that margin. Signs are counted likewise. A percentage is null where the mean size is within the margin. Agreement between methods doesn't show that they're right.", "quantities": [{"quantity": "the reaction energy, in eV", "methods_and_checks": ["Plane-wave PAW DFT on slabs in the DFT code, with no zero-point terms. A learned potential proposed the structures, r²SCAN+rVV10 converged them, and any other method is a single point on those. This sort of step missed our check against measurements. Against the measured activation energy of acetylene's sticking on Si(001), with zero-point terms added and the lowest of our mechanisms, r²SCAN+rVV10 was 0.50 eV too low (311% of its size). On the same structures the error was 0.48 eV (302%) in HSE06-D3(BJ), 0.41 eV (255%) in rev-vdW-DF2, 0.01 eV (6%) in RPBE. An apparent activation energy of sticking is only a rough measure of the saddle's energy from the gas. RPBE has no dispersion term, so can put a state that dispersion binds, as it does a large adsorbed molecule, far too high. The methods' agreement is therefore also counted without it."], "members": [{"member": "at the two atoms of the upper terrace's last dimer (bare Si and bare Si)", "note": "Its own record lists a doubt.", "r²SCAN+rVV10": -1.75, "HSE06-D3(BJ)": -1.82, "rev-vdW-DF2": -1.36, "RPBE": -0.97}, {"member": "at two neighbouring rebonded atoms at a step's foot (bare Si and bare Si)", "note": "Its own record lists a doubt.", "r²SCAN+rVV10": -2.45, "HSE06-D3(BJ)": -2.5, "rev-vdW-DF2": -1.99, "RPBE": -1.39}], "agreement": {"margin": 0.03, "all methods but RPBE": {"on_each_member's_sign": {"agree": 2, "disagree": 0}, "on_each_pair's_order": {"agree": 1, "disagree": 0}}, "all methods": {"on_each_member's_sign": {"agree": 2, "disagree": 0}, "on_each_pair's_order": {"agree": 1, "disagree": 0}}, "HSE06-D3(BJ) against r²SCAN+rVV10": {"on_each_member's_sign": {"agree": 2, "disagree": 0}, "on_each_pair's_order": {"agree": 1, "disagree": 0}, "mean_difference": -0.06, "mean_absolute_difference_as_percent_of_the_mean_size": 2.9, "mean_absolute_difference_in_changes_between_members_as_percent_of_their_mean_size": 2.9}, "rev-vdW-DF2 against r²SCAN+rVV10": {"on_each_member's_sign": {"agree": 2, "disagree": 0}, "on_each_pair's_order": {"agree": 1, "disagree": 0}, "mean_difference": 0.425, "mean_absolute_difference_as_percent_of_the_mean_size": 20.2, "mean_absolute_difference_in_changes_between_members_as_percent_of_their_mean_size": 10.0}, "RPBE against r²SCAN+rVV10": {"on_each_member's_sign": {"agree": 2, "disagree": 0}, "on_each_pair's_order": {"agree": 1, "disagree": 0}, "mean_difference": 0.92, "mean_absolute_difference_as_percent_of_the_mean_size": 43.8, "mean_absolute_difference_in_changes_between_members_as_percent_of_their_mean_size": 40.0}}}]}